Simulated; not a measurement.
{"material": "amorphous Sc₀.₈Zr₀.₂O₀.₉₇N₀.₄₂ on 4H-SiC", "family": "amorphous insulators on GaN and silicon carbide", "design": {"channel": "4H-SiC", "host": "Sc", "guest": "Zr", "share": 0.2, "nitrogen": 0.3}, "what": "one periodic stack of amorphous Sc₀.₈Zr₀.₂O₀.₉₇N₀.₄₂ and 4H-SiC(0001), with two interfaces", "formula": "Sc36Zr9C120H24N22O51Si120", "method": "Quenched from the melt with the learned potential PET-MAD, and partly relaxed in r²SCAN with the channel's inner planes held. The barriers use this stack's line-up, HSE06 edges for the channel, and dielectric-dependent PBE0 edges for the vibrating glass. The channel is two mirrored halves, whose backs are capped with hydrogen and face each other across a gap.", "check_against_measurements": {"summary": "Barriers for holes were compared with 18 photoemission values from three groups, mostly of simple oxides on GaN. A change of insulator within one group's values was 0.63 eV off, against 1.03 eV for predicting no change, but among the metal oxides alone it was hardly better than predicting no change. Barriers for electrons failed the same check (1.6 eV off, no better than no change), and oxynitrides, the interface's own dipole and the other properties are unchecked.", "properties": {"barrier for holes": {"bar": "missed, with an error in a change of 0.63 eV, where 0.5 was allowed and predicting no change gives 1.03", "least_change_taken_as_resolved": "0.65 eV"}}, "failed": {"barrier for electrons": "an error in a change of 1.63 eV, against a bar of 0.50 and 1.60 for predicting no change"}}, "known_limit": "Against 12 measured cases on GaN and SiC, ten of this method's conduction edges were within about 0.8 eV, as often high as low. MgO's was about 3 eV too low, and that of an oxide of Al and Ti 1.5 eV too high. So a change in the barrier for electrons between insulators was no better than predicting none.", "caveats": ["By our own rule, a cell is partly crystallised if its cations' strongest Bragg peak is over half a perfect crystal's. Glassy ones have 0.15 to 0.4 of it, and some lie between.", "The hybrid's gaps of these glasses can miss those of real films by about 2 eV either way. Silica's is 9.9 eV against a measured 8.9 (Afanas'ev and Stesmans, 2000), and MgO's barriers on GaN are 2.3 eV for holes and 0.1 for electrons, against a measured 1.2 and 2.8 (Supardan and colleagues, 2019)."], "quench_ps": 13.8, "partly_crystallised": false, "strongest_bragg_peak_of_the_cations": 0.443, "barriers_ev": {"electrons": -0.636, "holes": 1.503}, "r2scan_gap_at_one_k_point_ev": 1.376, "largest_force_left_ev_angstrom": 0.093, "structure_from_learned_potential": {"lattice_angstrom": [[9.228, 5.328, 0.0], [-9.228, 5.328, 0.0], [0.0, 0.0, 46.637]], "sites_fractional": [["Si", 0.0031, 0.5034, 0.5882], ["Si", 0.1687, 0.8392, 0.5876], ["Si", 0.0047, 0.0048, 0.59], ["Si", 0.1711, 0.3378, 0.5877], ["Si", 0.3381, 0.6709, 0.586], ["Si", 0.3385, 0.1733, 0.5882], ["Si", 0.5046, 0.5032, 0.5882], ["Si", 0.6735, 0.8405, 0.5879], ["Si", 0.5003, 0.0013, 0.5878], ["Si", 0.6698, 0.3368, 0.5887], ["Si", 0.8394, 0.6704, 0.5877], ["Si", 0.8373, 0.1693, 0.5889], ["C", 0.1703, 0.6716, 0.5742], ["C", 0.3351, 0.0045, 0.5746], ["C", 0.17, 0.1704, 0.5749], ["C", 0.3372, 0.5031, 0.5741], ["C", 0.5045, 0.8366, 0.5742], ["C", 0.5039, 0.3372, 0.5742], ["C", 0.6713, 0.6708, 0.5748], ["C", 0.839, 0.0044, 0.5745], ["C", 0.6692, 0.169, 0.5747], ["C", 0.8365, 0.503, 0.5744], ["C", 0.0026, 0.838, 0.5745], ["C", 0.0038, 0.3368, 0.5746], ["Si", 0.1669, 0.6674, 0.5337], ["Si", 0.3336, 0.001, 0.5339], ["Si", 0.1668, 0.1671, 0.5341], ["Si", 0.3337, 0.5, 0.5336], ["Si", 0.5012, 0.8342, 0.5336], ["Si", 0.5006, 0.3338, 0.5339], ["Si", 0.6676, 0.6673, 0.534], ["Si", 0.8345, 0.0008, 0.5341], ["Si", 0.6672, 0.1671, 0.5342], ["Si", 0.8336, 0.5003, 0.5339], ["Si", 0.0001, 0.8343, 0.5339], ["Si", 0.0004, 0.3336, 0.534], ["C", 0.1667, 0.5, 0.5202], ["C", 0.3333, 0.8333, 0.5202], ["C", 0.1667, 1.0, 0.5202], ["C", 0.3333, 0.3333, 0.5202], ["C", 0.5, 0.6667, 0.5202], ["C", 0.5, 0.1667, 0.5202], ["C", 0.6667, 0.5, 0.5202], ["C", 0.8333, 0.8333, 0.5202], ["C", 0.6667, 1.0, 0.5202], ["C", 0.8333, 0.3333, 0.5202], ["C", 0.0, 0.6667, 0.5202], ["C", 0.0, 0.1667, 0.5202], ["Si", 0.1667, 0.5, 0.4796], ["Si", 0.3333, 0.8333, 0.4796], ["Si", 0.1667, 1.0, 0.4796], ["Si", 0.3333, 0.3333, 0.4796], ["Si", 0.5, 0.6667, 0.4796], ["Si", 0.5, 0.1667, 0.4796], ["Si", 0.6667, 0.5, 0.4796], ["Si", 0.8333, 0.8333, 0.4796], ["Si", 0.6667, 1.0, 0.4796], ["Si", 0.8333, 0.3333, 0.4796], ["Si", 0.0, 0.6667, 0.4796], ["Si", 0.0, 0.1667, 0.4796], ["C", 0.1667, 0.6667, 0.4661], ["C", 0.3333, 0.0, 0.4661], ["C", 0.1667, 0.1667, 0.4661], ["C", 0.3333, 0.5, 0.4661], ["C", 0.5, 0.8333, 0.4661], ["C", 0.5, 0.3333, 0.4661], ["C", 0.6667, 0.6667, 0.4661], ["C", 0.8333, 0.0, 0.4661], ["C", 0.6667, 0.1667, 0.4661], ["C", 0.8333, 0.5, 0.4661], ["C", 0.0, 0.8333, 0.4661], ["C", 0.0, 0.3333, 0.4661], ["Si", 0.1667, 0.6667, 0.4256], ["Si", 0.3333, 0.0, 0.4256], ["Si", 0.1667, 0.1667, 0.4256], ["Si", 0.3333, 0.5, 0.4256], ["Si", 0.5, 0.8333, 0.4256], ["Si", 0.5, 0.3333, 0.4256], ["Si", 0.6667, 0.6667, 0.4256], ["Si", 0.8333, 0.0, 0.4256], ["Si", 0.6667, 0.1667, 0.4256], ["Si", 0.8333, 0.5, 0.4256], ["Si", 0.0, 0.8333, 0.4256], ["Si", 0.0, 0.3333, 0.4256], ["C", 1.0, 0.5, 0.4123], ["C", 0.1667, 0.8333, 0.4123], ["C", 0.0, 0.0, 0.4123], ["C", 0.1667, 0.3333, 0.4123], ["C", 0.3333, 0.6667, 0.4123], ["C", 0.3333, 0.1667, 0.4123], ["C", 0.5, 0.5, 0.4123], ["C", 0.6667, 0.8333, 0.4123], ["C", 0.5, 1.0, 0.4123], ["C", 0.6667, 0.3333, 0.4123], ["C", 0.8333, 0.6667, 0.4123], ["C", 0.8333, 0.1667, 0.4123], ["Si", 1.0, 0.5, 0.3717], ["Si", 0.1667, 0.8333, 0.3717], ["Si", 0.0, 0.0, 0.3717], ["Si", 0.1667, 0.3333, 0.3717], ["Si", 0.3333, 0.6667, 0.3717], ["Si", 0.3333, 0.1667, 0.3717], ["Si", 0.5, 0.5, 0.3717], ["Si", 0.6667, 0.8333, 0.3717], ["Si", 0.5, 1.0, 0.3717], ["Si", 0.6667, 0.3333, 0.3717], ["Si", 0.8333, 0.6667, 0.3717], ["Si", 0.8333, 0.1667, 0.3717], ["C", 0.1667, 0.6667, 0.3581], ["C", 0.3333, 0.0, 0.3581], ["C", 0.1667, 0.1667, 0.3581], ["C", 0.3333, 0.5, 0.3581], ["C", 0.5, 0.8333, 0.3581], ["C", 0.5, 0.3333, 0.3581], ["C", 0.6667, 0.6667, 0.3581], ["C", 0.8333, 0.0, 0.3581], ["C", 0.6667, 0.1667, 0.3581], ["C", 0.8333, 0.5, 0.3581], ["C", 0.0, 0.8333, 0.3581], ["C", 0.0, 0.3333, 0.3581], ["H", 0.1667, 0.6667, 0.3352], ["H", 0.3333, 0.0, 0.3352], ["H", 0.1667, 0.1667, 0.3352], ["H", 0.3333, 0.5, 0.3352], ["H", 0.5, 0.8333, 0.3352], ["H", 0.5, 0.3333, 0.3352], ["H", 0.6667, 0.6667, 0.3352], ["H", 0.8333, 0.0, 0.3352], ["H", 0.6667, 0.1667, 0.3352], ["H", 0.8333, 0.5, 0.3352], ["H", 0.0, 0.8333, 0.3352], ["H", 0.0, 0.3333, 0.3352], ["Si", 0.9995, 0.5028, 0.0008], ["Si", 0.1641, 0.8359, 0.0004], ["Si", 0.9944, 0.9988, 0.9993], ["Si", 0.1641, 0.3349, 0.0002], ["Si", 0.3312, 0.6699, 0.0], ["Si", 0.328, 0.1643, 0.9996], ["Si", 0.497, 0.5007, 0.0001], ["Si", 0.6638, 0.834, 0.0001], ["Si", 0.4985, 0.0036, 0.9993], ["Si", 0.6647, 0.3347, 0.0005], ["Si", 0.8317, 0.6689, 0.9994], ["Si", 0.829, 0.1697, 0.9985], ["C", 0.1649, 0.6686, 0.0139], ["C", 0.3316, 0.0015, 0.0138], ["C", 0.1621, 0.1661, 0.0127], ["C", 0.3312, 0.5014, 0.0132], ["C", 0.4991, 0.8354, 0.0134], ["C", 0.4968, 0.3336, 0.013], ["C", 0.6642, 0.6674, 0.0131], ["C", 0.8298, 0.0018, 0.0127], ["C", 0.6652, 0.1693, 0.0135], ["C", 0.8317, 0.5021, 0.0131], ["C", 0.9967, 0.8348, 0.0133], ["C", 0.9974, 0.3341, 0.0134], ["Si", 0.1666, 0.6671, 0.0541], ["Si", 0.3333, 0.0004, 0.0539], ["Si", 0.1657, 0.1662, 0.0537], ["Si", 0.333, 0.5002, 0.0539], ["Si", 0.5, 0.8339, 0.0538], ["Si", 0.4994, 0.3331, 0.0538], ["Si", 0.6663, 0.6669, 0.0539], ["Si", 0.8326, 0.0004, 0.0536], ["Si", 0.6665, 0.167, 0.0538], ["Si", 0.8331, 0.5005, 0.0539], ["Si", 0.9994, 0.8338, 0.0538], ["Si", 0.9994, 0.3332, 0.0539], ["C", 0.1667, 0.5, 0.0674], ["C", 0.3333, 0.8333, 0.0674], ["C", 0.1667, 1.0, 0.0674], ["C", 0.3333, 0.3333, 0.0674], ["C", 0.5, 0.6667, 0.0674], ["C", 0.5, 0.1667, 0.0674], ["C", 0.6667, 0.5, 0.0674], ["C", 0.8333, 0.8333, 0.0674], ["C", 0.6667, 1.0, 0.0674], ["C", 0.8333, 0.3333, 0.0674], ["C", 0.0, 0.6667, 0.0674], ["C", 0.0, 0.1667, 0.0674], ["Si", 0.1667, 0.5, 0.108], ["Si", 0.3333, 0.8333, 0.108], ["Si", 0.1667, 1.0, 0.108], ["Si", 0.3333, 0.3333, 0.108], ["Si", 0.5, 0.6667, 0.108], ["Si", 0.5, 0.1667, 0.108], ["Si", 0.6667, 0.5, 0.108], ["Si", 0.8333, 0.8333, 0.108], ["Si", 0.6667, 1.0, 0.108], ["Si", 0.8333, 0.3333, 0.108], ["Si", 0.0, 0.6667, 0.108], ["Si", 0.0, 0.1667, 0.108], ["C", 0.1667, 0.6667, 0.1215], ["C", 0.3333, 0.0, 0.1215], ["C", 0.1667, 0.1667, 0.1215], ["C", 0.3333, 0.5, 0.1215], ["C", 0.5, 0.8333, 0.1215], ["C", 0.5, 0.3333, 0.1215], ["C", 0.6667, 0.6667, 0.1215], ["C", 0.8333, 0.0, 0.1215], ["C", 0.6667, 0.1667, 0.1215], ["C", 0.8333, 0.5, 0.1215], ["C", 0.0, 0.8333, 0.1215], ["C", 0.0, 0.3333, 0.1215], ["Si", 0.1667, 0.6667, 0.162], ["Si", 0.3333, 0.0, 0.162], ["Si", 0.1667, 0.1667, 0.162], ["Si", 0.3333, 0.5, 0.162], ["Si", 0.5, 0.8333, 0.162], ["Si", 0.5, 0.3333, 0.162], ["Si", 0.6667, 0.6667, 0.162], ["Si", 0.8333, 0.0, 0.162], ["Si", 0.6667, 0.1667, 0.162], ["Si", 0.8333, 0.5, 0.162], ["Si", 0.0, 0.8333, 0.162], ["Si", 0.0, 0.3333, 0.162], ["C", 1.0, 0.5, 0.1753], ["C", 0.1667, 0.8333, 0.1753], ["C", 0.0, 0.0, 0.1753], ["C", 0.1667, 0.3333, 0.1753], ["C", 0.3333, 0.6667, 0.1753], ["C", 0.3333, 0.1667, 0.1753], ["C", 0.5, 0.5, 0.1753], ["C", 0.6667, 0.8333, 0.1753], ["C", 0.5, 1.0, 0.1753], ["C", 0.6667, 0.3333, 0.1753], ["C", 0.8333, 0.6667, 0.1753], ["C", 0.8333, 0.1667, 0.1753], ["Si", 1.0, 0.5, 0.216], ["Si", 0.1667, 0.8333, 0.216], ["Si", 0.0, 0.0, 0.216], ["Si", 0.1667, 0.3333, 0.216], ["Si", 0.3333, 0.6667, 0.216], ["Si", 0.3333, 0.1667, 0.216], ["Si", 0.5, 0.5, 0.216], ["Si", 0.6667, 0.8333, 0.216], ["Si", 0.5, 1.0, 0.216], ["Si", 0.6667, 0.3333, 0.216], ["Si", 0.8333, 0.6667, 0.216], ["Si", 0.8333, 0.1667, 0.216], ["C", 0.1667, 0.6667, 0.2295], ["C", 0.3333, 0.0, 0.2295], ["C", 0.1667, 0.1667, 0.2295], ["C", 0.3333, 0.5, 0.2295], ["C", 0.5, 0.8333, 0.2295], ["C", 0.5, 0.3333, 0.2295], ["C", 0.6667, 0.6667, 0.2295], ["C", 0.8333, 0.0, 0.2295], ["C", 0.6667, 0.1667, 0.2295], ["C", 0.8333, 0.5, 0.2295], ["C", 0.0, 0.8333, 0.2295], ["C", 0.0, 0.3333, 0.2295], ["H", 0.1667, 0.6667, 0.2524], ["H", 0.3333, 0.0, 0.2524], ["H", 0.1667, 0.1667, 0.2524], ["H", 0.3333, 0.5, 0.2524], ["H", 0.5, 0.8333, 0.2524], ["H", 0.5, 0.3333, 0.2524], ["H", 0.6667, 0.6667, 0.2524], ["H", 0.8333, 0.0, 0.2524], ["H", 0.6667, 0.1667, 0.2524], ["H", 0.8333, 0.5, 0.2524], ["H", 0.0, 0.8333, 0.2524], ["H", 0.0, 0.3333, 0.2524], ["Sc", 0.6562, 0.9913, 0.9392], ["Sc", 0.3603, 0.032, 0.7019], ["O", 0.6641, 0.8284, 0.9633], ["Sc", 0.2176, 0.6355, 0.8279], ["N", 0.7979, 0.6273, 0.7908], ["N", 0.9891, 0.3432, 0.9158], ["N", 0.1476, 0.7734, 0.8118], ["N", 0.489, 0.8448, 0.9124], ["Zr", 0.3551, 0.529, 0.6503], ["Zr", 0.0037, 0.6799, 0.8911], ["O", 0.3368, 0.6679, 0.6219], ["O", 0.8402, 0.3379, 0.673], ["O", 0.3593, 0.104, 0.7433], ["N", 0.6691, 0.338, 0.6255], ["O", 0.3289, 0.5209, 0.9109], ["O", 0.6857, 0.8469, 0.6233], ["Sc", 0.4564, 0.9214, 0.8749], ["O", 0.0276, 0.6741, 0.6732], ["O", 0.522, 0.6793, 0.6765], ["O", 0.3502, 0.719, 0.7905], ["Sc", 0.9272, 0.6, 0.8225], ["O", 0.9281, 0.2137, 0.853], ["N", 0.0025, 0.4888, 0.7912], ["Sc", 0.4878, 0.3212, 0.944], ["Sc", 0.8397, 0.3693, 0.9394], ["O", 0.4049, 0.4433, 0.7302], ["O", 0.6447, 0.666, 0.909], ["O", 0.1163, 0.1681, 0.9024], ["O", 0.9965, 0.8484, 0.9088], ["N", 0.3295, 0.6724, 0.9632], ["Sc", 0.9682, 0.0677, 0.8725], ["N", 0.1831, 0.5112, 0.6766], ["Sc", 0.5471, 0.8795, 0.8134], ["O", 0.3442, 0.1877, 0.6236], ["Zr", 0.0222, 0.3595, 0.7605], ["Sc", 0.0237, 0.8528, 0.6553], ["O", 0.8363, 0.9963, 0.9138], ["N", 0.8195, 0.3107, 0.7424], ["O", 0.2346, 0.469, 0.8524], ["N", 0.0082, 0.5095, 0.6248], ["O", 0.3256, 0.822, 0.6973], ["Sc", 0.1363, 0.6336, 0.7067], ["O", 0.5736, 0.7413, 0.7349], ["O", 0.1578, 0.6712, 0.9138], ["O", 0.9993, 0.5007, 0.9653], ["O", 0.3402, 0.3545, 0.6749], ["Sc", 0.1458, 0.9156, 0.8394], ["N", 0.4989, 0.9986, 0.963], ["Sc", 0.8461, 0.009, 0.652], ["O", 0.3269, 0.1688, 0.9645], ["Sc", 0.5803, 0.1573, 0.7607], ["O", 0.2656, 0.9358, 0.8752], ["O", 0.1807, 0.3463, 0.624], ["O", 0.6047, 0.7357, 0.7931], ["Zr", 0.8304, 0.8073, 0.933], ["Sc", 0.4363, 0.6059, 0.8755], ["O", 0.847, 0.6732, 0.6239], ["O", 0.1306, 0.2426, 0.7457], ["Sc", 0.6327, 0.4323, 0.8776], ["Sc", 0.1816, 0.1668, 0.6507], ["Sc", 0.738, 0.2073, 0.8305], ["O", 0.6888, 0.0226, 0.6787], ["O", 0.4929, 0.9936, 0.6225], ["Sc", 0.7225, 0.199, 0.7034], ["Zr", 0.8174, 0.5066, 0.7561], ["O", 0.4954, 0.4993, 0.9644], ["O", 0.5572, 0.031, 0.7264], ["N", 0.8266, 0.1766, 0.9614], ["N", 0.1658, 0.1192, 0.8487], ["N", 0.4772, 0.2712, 0.9012], ["O", 0.6674, 0.5149, 0.6736], ["O", 0.0204, 0.6648, 0.7396], ["O", 0.4923, 0.4759, 0.8515], ["O", 0.82, 0.5056, 0.9042], ["Sc", 0.4055, 0.6042, 0.7646], ["O", 0.9784, 0.9954, 0.9637], ["Sc", 0.8398, 0.5019, 0.6508], ["Zr", 0.3486, 0.2811, 0.7577], ["O", 0.9541, 0.7599, 0.8536], ["Sc", 0.2717, 0.1246, 0.8891], ["Sc", 0.7466, 0.759, 0.7642], ["O", 0.0403, 0.5619, 0.8572], ["Sc", 0.5102, 0.3361, 0.6505], ["N", 0.505, 0.5082, 0.6249], ["Sc", 0.4899, 0.6555, 0.9378], ["Sc", 0.1932, 0.357, 0.705], ["Sc", 0.1758, 0.6809, 0.6439], ["Sc", 0.004, 0.3394, 0.6492], ["O", 0.8293, 0.6785, 0.9644], ["N", 0.6201, 0.022, 0.8484], ["N", 0.1927, 0.5353, 0.742], ["Sc", 0.652, 0.1482, 0.6434], ["O", 0.6648, 0.3403, 0.9646], ["Zr", 0.9996, 0.1752, 0.9379], ["N", 0.7051, 0.3979, 0.8366], ["O", 0.1623, 0.8365, 0.623], ["O", 0.1569, 0.3364, 0.9646], ["Zr", 0.3246, 0.8405, 0.9413], ["Sc", 0.5334, 0.8561, 0.7026], ["Sc", 0.156, 0.6918, 0.772], ["O", 0.6389, 0.079, 0.7931], ["O", 0.4081, 0.747, 0.8491], ["Sc", 0.2834, 0.333, 0.8338], ["O", 0.5366, 0.1848, 0.6802], ["N", 0.5818, 0.349, 0.771], ["Sc", 0.1652, 0.509, 0.9375], ["N", 0.0149, 0.0081, 0.6269], ["O", 0.1671, 0.8389, 0.9658], ["N", 0.8396, 0.1667, 0.6255], ["O", 0.0349, 0.1975, 0.6763], ["O", 0.1954, 0.018, 0.6775], ["Sc", 0.5847, 0.5784, 0.7069], ["Zr", 0.6009, 0.4691, 0.8075], ["Sc", 0.6854, 0.6852, 0.646], ["O", 0.8397, 0.8341, 0.6721], ["O", 0.7418, 0.6215, 0.7343], ["N", 0.3627, 0.4035, 0.7934], ["Sc", 0.0472, 0.3933, 0.8746]]}, "structure_after_r2scan": {"lattice_angstrom": [[9.228, 5.328, 0.0], [-9.228, 5.328, 0.0], [0.0, 0.0, 46.637]], "sites_fractional": [["Si", 0.0032, 0.4996, 0.5882], ["Si", 0.1685, 0.8351, 0.5874], ["Si", 0.0046, 0.0004, 0.5897], ["Si", 0.1705, 0.3336, 0.5874], ["Si", 0.338, 0.6675, 0.586], ["Si", 0.3381, 0.1692, 0.5878], ["Si", 0.5041, 0.4992, 0.588], ["Si", 0.6729, 0.8364, 0.5878], ["Si", 0.499, 0.9967, 0.5874], ["Si", 0.6695, 0.3325, 0.5886], ["Si", 0.8393, 0.6666, 0.5876], ["Si", 0.8366, 0.1646, 0.5887], ["C", 0.1702, 0.6681, 0.5743], ["C", 0.3345, 0.0009, 0.5744], ["C", 0.1699, 0.1671, 0.5748], ["C", 0.3366, 0.4998, 0.5741], ["C", 0.5042, 0.8331, 0.5741], ["C", 0.5037, 0.3337, 0.5741], ["C", 0.6712, 0.6675, 0.5749], ["C", 0.8385, 0.0005, 0.5744], ["C", 0.6686, 0.1651, 0.5747], ["C", 0.8364, 0.4997, 0.5745], ["C", 0.0024, 0.834, 0.5745], ["C", 0.0033, 0.333, 0.5747], ["Si", 0.1669, 0.6668, 0.5337], ["Si", 0.3334, 0.0004, 0.5338], ["Si", 0.1667, 0.1664, 0.534], ["Si", 0.3337, 0.4995, 0.5336], ["Si", 0.5011, 0.8335, 0.5336], ["Si", 0.5007, 0.3333, 0.5338], ["Si", 0.6675, 0.6667, 0.534], ["Si", 0.8345, 0.0001, 0.534], ["Si", 0.667, 0.1664, 0.5341], ["Si", 0.8336, 0.4997, 0.5339], ["Si", 0.0001, 0.8336, 0.5339], ["Si", 0.0003, 0.333, 0.534], ["C", 0.1667, 0.5, 0.5202], ["C", 0.3333, 0.8333, 0.5202], ["C", 0.1667, 1.0, 0.5202], ["C", 0.3333, 0.3333, 0.5202], ["C", 0.5, 0.6667, 0.5202], ["C", 0.5, 0.1667, 0.5202], ["C", 0.6667, 0.5, 0.5202], ["C", 0.8333, 0.8333, 0.5202], ["C", 0.6667, 1.0, 0.5202], ["C", 0.8333, 0.3333, 0.5202], ["C", 0.0, 0.6667, 0.5202], ["C", 0.0, 0.1667, 0.5202], ["Si", 0.1667, 0.5, 0.4796], ["Si", 0.3333, 0.8333, 0.4796], ["Si", 0.1667, 1.0, 0.4796], ["Si", 0.3333, 0.3333, 0.4796], ["Si", 0.5, 0.6667, 0.4796], ["Si", 0.5, 0.1667, 0.4796], ["Si", 0.6667, 0.5, 0.4796], ["Si", 0.8333, 0.8333, 0.4796], ["Si", 0.6667, 1.0, 0.4796], ["Si", 0.8333, 0.3333, 0.4796], ["Si", 0.0, 0.6667, 0.4796], ["Si", 0.0, 0.1667, 0.4796], ["C", 0.1667, 0.6667, 0.4661], ["C", 0.3333, 0.0, 0.4661], ["C", 0.1667, 0.1667, 0.4661], ["C", 0.3333, 0.5, 0.4661], ["C", 0.5, 0.8333, 0.4661], ["C", 0.5, 0.3333, 0.4661], ["C", 0.6667, 0.6667, 0.4661], ["C", 0.8333, 0.0, 0.4661], ["C", 0.6667, 0.1667, 0.4661], ["C", 0.8333, 0.5, 0.4661], ["C", 0.0, 0.8333, 0.4661], ["C", 0.0, 0.3333, 0.4661], ["Si", 0.1667, 0.6667, 0.4256], ["Si", 0.3333, 0.0, 0.4256], ["Si", 0.1667, 0.1667, 0.4256], ["Si", 0.3333, 0.5, 0.4256], ["Si", 0.5, 0.8333, 0.4256], ["Si", 0.5, 0.3333, 0.4256], ["Si", 0.6667, 0.6667, 0.4256], ["Si", 0.8333, 0.0, 0.4256], ["Si", 0.6667, 0.1667, 0.4256], ["Si", 0.8333, 0.5, 0.4256], ["Si", 0.0, 0.8333, 0.4256], ["Si", 0.0, 0.3333, 0.4256], ["C", 1.0, 0.5, 0.4123], ["C", 0.1667, 0.8333, 0.4123], ["C", 0.0, 0.0, 0.4123], ["C", 0.1667, 0.3333, 0.4123], ["C", 0.3333, 0.6667, 0.4123], ["C", 0.3333, 0.1667, 0.4123], ["C", 0.5, 0.5, 0.4123], ["C", 0.6667, 0.8333, 0.4123], ["C", 0.5, 1.0, 0.4123], ["C", 0.6667, 0.3333, 0.4123], ["C", 0.8333, 0.6667, 0.4123], ["C", 0.8333, 0.1667, 0.4123], ["Si", 1.0, 0.5, 0.3717], ["Si", 0.1667, 0.8333, 0.3717], ["Si", 0.0, 0.0, 0.3717], ["Si", 0.1667, 0.3333, 0.3717], ["Si", 0.3333, 0.6667, 0.3717], ["Si", 0.3333, 0.1667, 0.3717], ["Si", 0.5, 0.5, 0.3717], ["Si", 0.6667, 0.8333, 0.3717], ["Si", 0.5, 1.0, 0.3717], ["Si", 0.6667, 0.3333, 0.3717], ["Si", 0.8333, 0.6667, 0.3717], ["Si", 0.8333, 0.1667, 0.3717], ["C", 0.1667, 0.6667, 0.3581], ["C", 0.3333, 0.0, 0.3581], ["C", 0.1667, 0.1667, 0.3581], ["C", 0.3333, 0.5, 0.3581], ["C", 0.5, 0.8333, 0.3581], ["C", 0.5, 0.3333, 0.3581], ["C", 0.6667, 0.6667, 0.3581], ["C", 0.8333, 0.0, 0.3581], ["C", 0.6667, 0.1667, 0.3581], ["C", 0.8333, 0.5, 0.3581], ["C", 0.0, 0.8333, 0.3581], ["C", 0.0, 0.3333, 0.3581], ["H", 0.1667, 0.6667, 0.3352], ["H", 0.3333, 0.0, 0.3352], ["H", 0.1667, 0.1667, 0.3352], ["H", 0.3333, 0.5, 0.3352], ["H", 0.5, 0.8333, 0.3352], ["H", 0.5, 0.3333, 0.3352], ["H", 0.6667, 0.6667, 0.3352], ["H", 0.8333, 0.0, 0.3352], ["H", 0.6667, 0.1667, 0.3352], ["H", 0.8333, 0.5, 0.3352], ["H", 0.0, 0.8333, 0.3352], ["H", 0.0, 0.3333, 0.3352], ["Si", 0.998, 0.5002, 0.0008], ["Si", 0.1629, 0.8342, 0.0002], ["Si", 0.9935, 0.9957, 0.9992], ["Si", 0.1624, 0.3319, 0.0002], ["Si", 0.3295, 0.6666, 0.0001], ["Si", 0.3272, 0.1628, 0.9995], ["Si", 0.4955, 0.4981, 1.0], ["Si", 0.6626, 0.8309, 1.0], ["Si", 0.497, 0.0007, 0.9993], ["Si", 0.6625, 0.3321, 0.0003], ["Si", 0.8307, 0.6662, 0.9994], ["Si", 0.8277, 0.1667, 0.9986], ["C", 0.1635, 0.6669, 0.0137], ["C", 0.3304, 0.9999, 0.0136], ["C", 0.1611, 0.1638, 0.0126], ["C", 0.3298, 0.4986, 0.0131], ["C", 0.498, 0.8328, 0.0133], ["C", 0.4957, 0.3318, 0.013], ["C", 0.6632, 0.6649, 0.0129], ["C", 0.8289, 0.999, 0.0126], ["C", 0.6637, 0.1672, 0.0133], ["C", 0.8302, 0.4996, 0.0129], ["C", 0.9957, 0.8323, 0.0133], ["C", 0.9965, 0.3321, 0.0134], ["Si", 0.1663, 0.6667, 0.054], ["Si", 0.3331, 0.0001, 0.0538], ["Si", 0.1654, 0.1657, 0.0536], ["Si", 0.3326, 0.4997, 0.0539], ["Si", 0.4998, 0.8333, 0.0538], ["Si", 0.4992, 0.3327, 0.0538], ["Si", 0.666, 0.6664, 0.0538], ["Si", 0.8324, 0.9999, 0.0535], ["Si", 0.6662, 0.1666, 0.0537], ["Si", 0.8328, 0.5, 0.0538], ["Si", 0.9993, 0.8333, 0.0538], ["Si", 0.9991, 0.3327, 0.0538], ["C", 0.1667, 0.5, 0.0674], ["C", 0.3333, 0.8333, 0.0674], ["C", 0.1667, 1.0, 0.0674], ["C", 0.3333, 0.3333, 0.0674], ["C", 0.5, 0.6667, 0.0674], ["C", 0.5, 0.1667, 0.0674], ["C", 0.6667, 0.5, 0.0674], ["C", 0.8333, 0.8333, 0.0674], ["C", 0.6667, 1.0, 0.0674], ["C", 0.8333, 0.3333, 0.0674], ["C", 0.0, 0.6667, 0.0674], ["C", 0.0, 0.1667, 0.0674], ["Si", 0.1667, 0.5, 0.108], ["Si", 0.3333, 0.8333, 0.108], ["Si", 0.1667, 1.0, 0.108], ["Si", 0.3333, 0.3333, 0.108], ["Si", 0.5, 0.6667, 0.108], ["Si", 0.5, 0.1667, 0.108], ["Si", 0.6667, 0.5, 0.108], ["Si", 0.8333, 0.8333, 0.108], ["Si", 0.6667, 1.0, 0.108], ["Si", 0.8333, 0.3333, 0.108], ["Si", 0.0, 0.6667, 0.108], ["Si", 0.0, 0.1667, 0.108], ["C", 0.1667, 0.6667, 0.1215], ["C", 0.3333, 0.0, 0.1215], ["C", 0.1667, 0.1667, 0.1215], ["C", 0.3333, 0.5, 0.1215], ["C", 0.5, 0.8333, 0.1215], ["C", 0.5, 0.3333, 0.1215], ["C", 0.6667, 0.6667, 0.1215], ["C", 0.8333, 0.0, 0.1215], ["C", 0.6667, 0.1667, 0.1215], ["C", 0.8333, 0.5, 0.1215], ["C", 0.0, 0.8333, 0.1215], ["C", 0.0, 0.3333, 0.1215], ["Si", 0.1667, 0.6667, 0.162], ["Si", 0.3333, 0.0, 0.162], ["Si", 0.1667, 0.1667, 0.162], ["Si", 0.3333, 0.5, 0.162], ["Si", 0.5, 0.8333, 0.162], ["Si", 0.5, 0.3333, 0.162], ["Si", 0.6667, 0.6667, 0.162], ["Si", 0.8333, 0.0, 0.162], ["Si", 0.6667, 0.1667, 0.162], ["Si", 0.8333, 0.5, 0.162], ["Si", 0.0, 0.8333, 0.162], ["Si", 0.0, 0.3333, 0.162], ["C", 1.0, 0.5, 0.1753], ["C", 0.1667, 0.8333, 0.1753], ["C", 0.0, 0.0, 0.1753], ["C", 0.1667, 0.3333, 0.1753], ["C", 0.3333, 0.6667, 0.1753], ["C", 0.3333, 0.1667, 0.1753], ["C", 0.5, 0.5, 0.1753], ["C", 0.6667, 0.8333, 0.1753], ["C", 0.5, 1.0, 0.1753], ["C", 0.6667, 0.3333, 0.1753], ["C", 0.8333, 0.6667, 0.1753], ["C", 0.8333, 0.1667, 0.1753], ["Si", 1.0, 0.5, 0.216], ["Si", 0.1667, 0.8333, 0.216], ["Si", 0.0, 0.0, 0.216], ["Si", 0.1667, 0.3333, 0.216], ["Si", 0.3333, 0.6667, 0.216], ["Si", 0.3333, 0.1667, 0.216], ["Si", 0.5, 0.5, 0.216], ["Si", 0.6667, 0.8333, 0.216], ["Si", 0.5, 1.0, 0.216], ["Si", 0.6667, 0.3333, 0.216], ["Si", 0.8333, 0.6667, 0.216], ["Si", 0.8333, 0.1667, 0.216], ["C", 0.1667, 0.6667, 0.2295], ["C", 0.3333, 0.0, 0.2295], ["C", 0.1667, 0.1667, 0.2295], ["C", 0.3333, 0.5, 0.2295], ["C", 0.5, 0.8333, 0.2295], ["C", 0.5, 0.3333, 0.2295], ["C", 0.6667, 0.6667, 0.2295], ["C", 0.8333, 0.0, 0.2295], ["C", 0.6667, 0.1667, 0.2295], ["C", 0.8333, 0.5, 0.2295], ["C", 0.0, 0.8333, 0.2295], ["C", 0.0, 0.3333, 0.2295], ["H", 0.1667, 0.6667, 0.2524], ["H", 0.3333, 0.0, 0.2524], ["H", 0.1667, 0.1667, 0.2524], ["H", 0.3333, 0.5, 0.2524], ["H", 0.5, 0.8333, 0.2524], ["H", 0.5, 0.3333, 0.2524], ["H", 0.6667, 0.6667, 0.2524], ["H", 0.8333, 0.0, 0.2524], ["H", 0.6667, 0.1667, 0.2524], ["H", 0.8333, 0.5, 0.2524], ["H", 0.0, 0.8333, 0.2524], ["H", 0.0, 0.3333, 0.2524], ["Sc", 0.6533, 0.9866, 0.9391], ["Sc", 0.3577, 0.0164, 0.7015], ["O", 0.6621, 0.8234, 0.9631], ["Sc", 0.2126, 0.591, 0.8276], ["N", 0.8014, 0.5974, 0.7899], ["N", 0.9852, 0.3351, 0.9161], ["N", 0.1472, 0.7397, 0.8125], ["N", 0.4855, 0.8365, 0.9132], ["Zr", 0.3527, 0.519, 0.6491], ["Zr", 0.9971, 0.6556, 0.8909], ["O", 0.3372, 0.6629, 0.622], ["O", 0.8399, 0.33, 0.6735], ["O", 0.352, 0.0782, 0.743], ["N", 0.6697, 0.3306, 0.6255], ["O", 0.3248, 0.5089, 0.9109], ["O", 0.6853, 0.8401, 0.6232], ["Sc", 0.435, 0.8792, 0.8742], ["O", 0.028, 0.6656, 0.6735], ["O", 0.5204, 0.6677, 0.6762], ["O", 0.3509, 0.6931, 0.79], ["Sc", 0.9265, 0.5614, 0.8232], ["O", 0.9121, 0.1723, 0.8543], ["N", 0.026, 0.4558, 0.795], ["Sc", 0.4842, 0.3168, 0.9432], ["Sc", 0.8362, 0.3608, 0.9401], ["O", 0.4026, 0.4206, 0.7309], ["O", 0.638, 0.6586, 0.909], ["O", 0.1099, 0.1622, 0.9011], ["O", 0.9815, 0.835, 0.9047], ["N", 0.3258, 0.6667, 0.9632], ["Sc", 0.9584, 0.0309, 0.8743], ["N", 0.182, 0.4991, 0.6765], ["Sc", 0.5394, 0.8454, 0.8127], ["O", 0.3438, 0.1818, 0.6233], ["Zr", 0.0213, 0.3335, 0.7604], ["Sc", 0.0222, 0.8438, 0.655], ["O", 0.832, 0.9854, 0.9141], ["N", 0.8166, 0.2868, 0.7427], ["O", 0.2348, 0.4304, 0.8523], ["N", 0.0093, 0.5037, 0.625], ["O", 0.3245, 0.807, 0.6969], ["Sc", 0.1348, 0.6188, 0.7063], ["O", 0.5681, 0.7188, 0.735], ["O", 0.153, 0.6639, 0.9151], ["O", 0.9961, 0.4955, 0.9652], ["O", 0.3429, 0.3478, 0.675], ["Sc", 0.1394, 0.8816, 0.8398], ["N", 0.4965, 0.9932, 0.9629], ["Sc", 0.8455, 0.001, 0.6519], ["O", 0.3269, 0.168, 0.9643], ["Sc", 0.591, 0.1334, 0.7612], ["O", 0.2507, 0.9007, 0.8766], ["O", 0.1793, 0.3387, 0.6238], ["O", 0.5985, 0.6949, 0.7933], ["Zr", 0.8258, 0.7977, 0.9328], ["Sc", 0.4389, 0.5721, 0.8758], ["O", 0.8464, 0.6669, 0.6239], ["O", 0.1294, 0.2207, 0.7467], ["Sc", 0.6276, 0.389, 0.8759], ["Sc", 0.1815, 0.1575, 0.6504], ["Sc", 0.7371, 0.1715, 0.8302], ["O", 0.6853, 0.0096, 0.6783], ["O", 0.4907, 0.9873, 0.6222], ["Sc", 0.7182, 0.1844, 0.7025], ["Zr", 0.807, 0.481, 0.754], ["O", 0.4925, 0.4951, 0.9642], ["O", 0.5564, 0.0138, 0.7259], ["N", 0.8249, 0.1703, 0.9613], ["N", 0.1593, 0.084, 0.8498], ["N", 0.4616, 0.2439, 0.9007], ["O", 0.6671, 0.5056, 0.6733], ["O", 0.0155, 0.6355, 0.7408], ["O", 0.4992, 0.4463, 0.8513], ["O", 0.8088, 0.484, 0.9037], ["Sc", 0.4027, 0.5743, 0.7641], ["O", 0.9782, 0.9895, 0.9634], ["Sc", 0.8398, 0.4943, 0.6509], ["Zr", 0.3424, 0.2525, 0.7573], ["O", 0.9458, 0.7199, 0.8521], ["Sc", 0.2544, 0.0895, 0.8911], ["Sc", 0.7418, 0.7287, 0.7644], ["O", 0.0411, 0.5295, 0.8588], ["Sc", 0.5098, 0.327, 0.6501], ["N", 0.5052, 0.4999, 0.6249], ["Sc", 0.486, 0.6515, 0.9379], ["Sc", 0.1926, 0.3448, 0.7045], ["Sc", 0.1774, 0.6769, 0.644], ["Sc", 0.0027, 0.3314, 0.6491], ["O", 0.8286, 0.6729, 0.9642], ["N", 0.5913, 0.9912, 0.8464], ["N", 0.1895, 0.5101, 0.741], ["Sc", 0.6494, 0.1381, 0.6431], ["O", 0.6602, 0.3358, 0.9644], ["Zr", 0.9971, 0.1674, 0.9383], ["N", 0.7056, 0.3624, 0.8351], ["O", 0.1614, 0.8297, 0.6229], ["O", 0.1535, 0.3295, 0.9644], ["Zr", 0.3216, 0.8351, 0.9417], ["Sc", 0.5317, 0.8396, 0.7026], ["Sc", 0.155, 0.6613, 0.7727], ["O", 0.6545, 0.0468, 0.792], ["O", 0.4084, 0.7082, 0.8492], ["Sc", 0.2892, 0.2981, 0.8348], ["O", 0.5357, 0.1741, 0.6803], ["N", 0.5821, 0.3216, 0.7702], ["Sc", 0.1616, 0.5013, 0.9378], ["N", 0.0144, 0.001, 0.6268], ["O", 0.1651, 0.838, 0.9655], ["N", 0.8386, 0.1595, 0.6255], ["O", 0.0348, 0.1882, 0.6763], ["O", 0.1963, 0.0088, 0.677], ["Sc", 0.5737, 0.5573, 0.7059], ["Zr", 0.6012, 0.439, 0.8069], ["Sc", 0.6844, 0.6782, 0.6459], ["O", 0.8395, 0.8265, 0.672], ["O", 0.7325, 0.5963, 0.7333], ["N", 0.3645, 0.372, 0.794], ["Sc", 0.0476, 0.3542, 0.8752]]}, "definitions": "The barrier for holes is the channel's valence edge less the insulator's, and that for electrons is the insulator's conduction edge less the channel's. By our own rule, the glass's valence edge passes over one filled level for every 20 anions, which in oxides usually puts it 0.2 to 0.7 eV under the highest, and with nitrogen can put it further. Its conduction edge passes over up to as many empty levels that are spread over fewer than ten atoms.", "run_times": ["r²SCAN and HSE06 on the channel's crystal (8 atoms): 8 s on 16 vCPUs (Intel Xeon).", "melt, quench and vibrations of the glass with PET-MAD, 6 runs (108 atoms): 1,032 to 2,112 s each on 4 vCPUs (AMD EPYC, Intel Xeon).", "r²SCAN relaxation of the glass in the DFT code, 6 runs (108 atoms): 153 to 685 s each on 16 vCPUs (Intel Xeon).", "levels of the glass in the DFT code, once with HSE06 and twice with dielectric-dependent PBE0, 6 runs (108 atoms): 438 to 894 s each on 16 vCPUs (Intel Xeon).", "melt and quench of the insulator on the channel with PET-MAD, 10 runs (286 atoms): 1,206 to 2,056 s each on 16 vCPUs (AMD EPYC, Intel Xeon).", "r²SCAN relaxation of the stack in the DFT code, 10 runs (382 atoms): 222 to 568 s each on 16 vCPUs (Intel Xeon)."]}